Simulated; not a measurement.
{"material": "β-Al₁.₅Ga₀.₅O₃/β-Al₁.₅In₀.₂₅Ga₀.₂₅O₃ on β-Al₁.₅Ga₀.₅O₃(010)", "family": "junctions of β-Ga₂O₃'s alloys", "design": {"substrate": "beta-Al1.5Ga0.5O3", "face": "010", "first": "beta-Al1.5Ga0.5O3", "second": "beta-Al1.5In0.25Ga0.25O3"}, "junction": "β-Al₁.₅Ga₀.₅O₃/β-Al₁.₅In₀.₂₅Ga₀.₂₅O₃ on β-Al₁.₅Ga₀.₅O₃(010)", "structure": "β-gallia", "substrate": "β-Al₁.₅Ga₀.₅O₃", "face": "(010)", "method": {"program": "dft", "version": "0.2.0 for most permittivities and relaxations of superlattices", "settings": "PAW at 520 eV. Each layer is relaxed in r²SCAN as a strained bulk crystal. Its band edges are those of a dielectric-dependent hybrid, which is PBE0 with its share of exact exchange set once to the inverse of the layer's electronic permittivity in r²SCAN. r²SCAN adds the shifts from a finer k-mesh and from spin–orbit coupling. The potentials at the atoms of an r²SCAN superlattice line up the two layers, whose middles are held while the interfaces relax, and the barriers are the mean of its two interfaces'."}, "check_against_measurements": {"summary": "The barrier for electrons was compared with 10 measured junctions of β-(Al,Ga)₂O₃ on β-Ga₂O₃ (Bhuiyan et al., 2020, 2021 and 2023; Wakabayashi et al., 2018), each a valence offset from photoemission plus measured gaps, with up to 52% Al, which was rounded to eighths. Its mean error was 0.07 eV in a value and 0.12 eV in a change between two junctions, but nine of the ten come from one laboratory and are uncertain by 0.15 to 0.2 eV, and four are on (100), which isn't offered here since its calculated value depends by up to 0.2 eV on where the alloy's cell is cut. The barrier for holes, on which the type of alignment rests, failed its check, and the face's effect, alloys with In or more Al, other substrates and the gaps are unchecked.", "properties": {"barrier for electrons": {"bar": "met", "least_change_taken_as_resolved": "0.2 eV"}}, "failed": {"barrier for holes": "an error in a change of 0.133 eV, against a bar of 0.06 and 0.125 for predicting no change"}}, "warnings": "An alloy is one small ordered cell, the interfaces are undoped, and the atoms don't vibrate. Whether a layer could be grown, or would relax its strain, separate or take another structure, is untested.", "definitions": "The barrier for electrons is the second layer's conduction edge less the first's, and that for holes is the first's valence edge less the second's. Of the four methods, the last is the result, and the only one that the check against measurements speaks of. The substrate only sets the lattice in the plane. Strain is positive under tension, against a lattice that in an alloy is interpolated linearly between calculated ones.", "barriers_from_the_first_layer_into_the_second_eV": {"r²SCAN": {"electrons": -0.577, "holes": 0.12}, "HSE06": {"electrons": -0.604, "holes": 0.105}, "dielectric-dependent hybrid": {"electrons": -0.637, "holes": 0.062}, "that hybrid with spin–orbit coupling": {"electrons": -0.637, "holes": 0.062}}, "calculated_alignment": "between straddling and staggered, as one barrier is under 0.1 eV", "layers": [{"material": "β-Al₁.₅Ga₀.₅O₃", "is_an_ordered_model_of_an_alloy": true, "strains_along_the_cell_vectors_in_the_plane_percent": [0.0, 0.0], "principal_strains_in_the_plane_percent": [0.0, 0.0], "strain_along_the_growth_percent": -0.4, "mean_bonds_A": {"Al–O": 1.926, "Al–O in tetrahedra": 1.77, "Ga–O in tetrahedra": 1.836}, "electronic_permittivity_r2scan": 3.15, "share_of_exact_exchange": 0.317, "orbitals_of_the_edges_r2scan": {"valence": {"O 2p": 0.98, "Al 3p": 0.01}, "conduction": {"O 2s": 0.3, "O 2p": 0.087, "Al 3s": 0.254, "Al 3p": 0.016, "Ga 4s": 0.34}}, "gap_eV": {"r²SCAN": 4.471, "HSE06": 5.606, "dielectric-dependent hybrid": 7.064, "that hybrid with spin–orbit coupling": 7.064}, "structure_before_relaxing_A": {"symbols": ["O", "O", "O", "O", "O", "O", "O", "O", "O", "O", "O", "O", "Al", "Al", "Al", "Al", "Al", "Al", "Ga", "Ga"], "cell": [[5.667, 0.0, 0.0], [-2.881247, 11.565508, 0.0], [0.0, 0.0, 2.942]], "positions": [[0.147964, 1.908309, 0.0], [2.692065, 2.000833, 0.0], [0.027321, 5.736492, 0.0], [2.758433, 5.829016, 0.0], [0.093688, 9.564675, 0.0], [2.637789, 9.657199, 0.0], [4.199056, 0.046262, 1.471], [1.534311, 3.781921, 1.471], [4.078412, 3.874445, 1.471], [-1.292659, 7.691063, 1.471], [1.251442, 7.783587, 1.471], [-1.413303, 11.519246, 1.471], [2.907938, 3.932273, 0.0], [-0.122185, 7.633235, 0.0], [1.318439, 1.850481, 1.471], [1.467315, 9.715027, 1.471], [4.245953, 1.040896, 0.0], [-1.4602, 10.524612, 0.0], [-0.019576, 4.741858, 1.471], [2.805329, 6.82365, 1.471]]}, "structure_after_relaxing_A": {"symbols": ["O", "O", "O", "O", "O", "O", "O", "O", "O", "O", "O", "O", "Al", "Al", "Al", "Al", "Al", "Al", "Ga", "Ga"], "cell": [[5.667, 0.0, 0.0], [-2.881247, 11.565508, 0.0], [0.0, 0.0, 2.930241]], "positions": [[0.162667, 1.8272, 0.0], [2.708492, 1.967221, 0.0], [0.027198, 5.819328, -0.0], [2.758555, 5.74618, 0.0], [0.077261, 9.598287, -0.0], [2.623086, 9.738308, -0.0], [4.198749, 0.071037, 1.465121], [1.543709, 3.716749, 1.465121], [4.049428, 3.843397, 1.465121], [-1.263675, 7.722111, 1.465121], [1.242045, 7.848759, 1.465121], [-1.412996, 11.494471, 1.465121], [2.879989, 3.889404, 0.0], [-0.094235, 7.676104, -0.0], [1.337631, 1.789571, 1.465121], [1.448122, 9.775937, 1.465121], [4.25369, 1.042102, -0.0], [-1.467937, 10.523406, 0.0], [-0.022983, 4.72872, 1.465121], [2.808737, 6.836788, 1.465121]]}}, {"material": "β-Al₁.₅In₀.₂₅Ga₀.₂₅O₃", "is_an_ordered_model_of_an_alloy": true, "strains_along_the_cell_vectors_in_the_plane_percent": [-0.91, -1.5], "principal_strains_in_the_plane_percent": [-1.84, -0.78], "strain_along_the_growth_percent": 0.85, "mean_bonds_A": {"In–O": 2.115, "Al–O": 1.938, "Al–O in tetrahedra": 1.77, "Ga–O in tetrahedra": 1.817}, "electronic_permittivity_r2scan": 3.2, "share_of_exact_exchange": 0.312, "orbitals_of_the_edges_r2scan": {"valence": {"O 2p": 0.977, "Al 3p": 0.013}, "conduction": {"O 2s": 0.282, "O 2p": 0.119, "In 5s": 0.205, "In 5p": 0.005, "Al 3s": 0.201, "Al 3p": 0.021, "Ga 4s": 0.163}}, "gap_eV": {"r²SCAN": 4.014, "HSE06": 5.107, "dielectric-dependent hybrid": 6.488, "that hybrid with spin–orbit coupling": 6.489}, "structure_before_relaxing_A": {"symbols": ["O", "O", "O", "O", "O", "O", "O", "O", "O", "O", "O", "O", "In", "Al", "Al", "Al", "Al", "Al", "Ga", "Al"], "cell": [[5.667, 0.0, 0.0], [-2.881247, 11.565508, 0.0], [0.0, 0.0, 3.012734]], "positions": [[0.147964, 1.908309, 0.0], [2.692065, 2.000833, 0.0], [0.027321, 5.736492, 0.0], [2.758433, 5.829016, 0.0], [0.093688, 9.564675, 0.0], [2.637789, 9.657199, 0.0], [4.199056, 0.046262, 1.506367], [1.534311, 3.781921, 1.506367], [4.078412, 3.874445, 1.506367], [-1.292659, 7.691063, 1.506367], [1.251442, 7.783587, 1.506367], [-1.413303, 11.519246, 1.506367], [2.907938, 3.932273, 0.0], [-0.122185, 7.633235, 0.0], [1.318439, 1.850481, 1.506367], [1.467315, 9.715027, 1.506367], [4.245953, 1.040896, 0.0], [-1.4602, 10.524612, 0.0], [-0.019576, 4.741858, 1.506367], [2.805329, 6.82365, 1.506367]]}, "structure_after_relaxing_A": {"symbols": ["O", "O", "O", "O", "O", "O", "O", "O", "O", "O", "O", "O", "In", "Al", "Al", "Al", "Al", "Al", "Ga", "Al"], "cell": [[5.667, 0.0, 0.0], [-2.881247, 11.565508, 0.0], [0.0, 0.0, 3.014538]], "positions": [[0.125662, 1.693054, 0.0], [2.637163, 1.786752, 0.0], [0.083917, 5.881522, 0.0], [2.803554, 6.093392, 0.0], [0.077117, 9.600448, 0.0], [2.610143, 9.692152, 0.0], [4.182507, 0.013197, 1.507269], [1.406232, 3.64376, 1.507269], [4.261172, 3.792641, 1.507269], [-1.234253, 7.747123, 1.507269], [1.268619, 7.876951, 1.507269], [-1.456549, 11.398416, 1.507269], [2.882925, 3.959461, 0.0], [-0.082391, 7.728595, 0.0], [1.258454, 1.679568, 1.507269], [1.444587, 9.759262, 1.507269], [4.209166, 0.936034, 0.0], [-1.486125, 10.491738, 0.0], [0.026806, 4.856934, 1.507269], [2.838827, 7.024082, 1.507269]]}}], "superlattice": {"thicknesses_A": {"β-Al₁.₅Ga₀.₅O₃": 10.3, "β-Al₁.₅In₀.₂₅Ga₀.₂₅O₃": 10.6}, "atoms_held": [2, 5, 9, 12, 16, 19, 22, 25, 29, 32, 36, 39, 44, 47, 50, 53, 58, 61, 64, 67, 71, 74, 78, 81, 85, 88, 93, 96, 100, 103, 107, 110, 113, 116, 121, 124, 127, 130, 135, 138], "structure_before_relaxing_A": {"symbols": ["O", "O", "O", "O", "O", "O", "O", "O", "O", "O", "O", "O", "O", "O", "O", "O", "O", "O", "O", "O", "O", "O", "O", "O", "O", "O", "O", "O", "O", "O", "O", "O", "O", "O", "O", "O", "O", "O", "O", "O", "O", "O", "Al", "Al", "Al", "Al", "Al", "Al", "Al", "Al", "Al", "Al", "Al", "Al", "Al", "Al", "Al", "Al", "Al", "Al", "Al", "Al", "Al", "Ga", "Ga", "Ga", "Ga", "Ga", "Ga", "Ga", "O", "O", "O", "O", "O", "O", "O", "O", "O", "O", "O", "O", "O", "O", "O", "O", "O", "O", "O", "O", "O", "O", "O", "O", "O", "O", "O", "O", "O", "O", "O", "O", "O", "O", "O", "O", "O", "O", "O", "O", "O", "O", "In", "In", "In", "Al", "Al", "Al", "Al", "Al", "Al", "Al", "Al", "Al", "Al", "Al", "Al", "Al", "Al", "Al", "Al", "Al", "Al", "Ga", "Ga", "Ga", "Ga", "Al", "Al", "Al"], "cell": [[5.667, 0.0, 0.0], [-2.881247, 11.565508, 0.0], [0.0, 0.0, 20.806726]], "positions": [[0.162667, 1.8272, -0.0], [0.162667, 1.8272, 2.930241], [0.162667, 1.8272, 5.860482], [0.162667, 1.8272, 8.790723], [2.708492, 1.967221, 2.930241], [2.708492, 1.967221, 5.860482], [2.708492, 1.967221, 8.790723], [0.027198, 5.819328, -0.0], [0.027198, 5.819328, 2.930241], [0.027198, 5.819328, 5.860482], [0.027198, 5.819328, 8.790723], [2.758555, 5.74618, 2.930241], [2.758555, 5.74618, 5.860482], [2.758555, 5.74618, 8.790723], [0.077261, 9.598287, -0.0], [0.077261, 9.598287, 2.930241], [0.077261, 9.598287, 5.860482], [0.077261, 9.598287, 8.790723], [2.623086, 9.738308, 2.930241], [2.623086, 9.738308, 5.860482], [2.623086, 9.738308, 8.790723], [4.198749, 0.071037, 1.465121], [4.198749, 0.071037, 4.395362], [4.198749, 0.071037, 7.325603], [1.543709, 3.716749, 1.465121], [1.543709, 3.716749, 4.395362], [1.543709, 3.716749, 7.325603], [1.543709, 3.716749, 10.255844], [4.049428, 3.843397, 1.465121], [4.049428, 3.843397, 4.395362], [4.049428, 3.843397, 7.325603], [-1.263675, 7.722111, 1.465121], [-1.263675, 7.722111, 4.395362], [-1.263675, 7.722111, 7.325603], [-1.263675, 7.722111, 10.255844], [1.242045, 7.848759, 1.465121], [1.242045, 7.848759, 4.395362], [1.242045, 7.848759, 7.325603], [-1.412996, 11.494471, 1.465121], [-1.412996, 11.494471, 4.395362], [-1.412996, 11.494471, 7.325603], [-1.412996, 11.494471, 10.255844], [2.879989, 3.889404, -0.0], [2.879989, 3.889404, 2.930241], [2.879989, 3.889404, 5.860482], [2.879989, 3.889404, 8.790723], [-0.094235, 7.676104, 2.930241], [-0.094235, 7.676104, 5.860482], [-0.094235, 7.676104, 8.790723], [1.337631, 1.789571, 1.465121], [1.337631, 1.789571, 4.395362], [1.337631, 1.789571, 7.325603], [1.448122, 9.775937, 1.465121], [1.448122, 9.775937, 4.395362], [1.448122, 9.775937, 7.325603], [1.448122, 9.775937, 10.255844], [4.25369, 1.042102, -0.0], [4.25369, 1.042102, 2.930241], [4.25369, 1.042102, 5.860482], [4.25369, 1.042102, 8.790723], [-1.467937, 10.523406, 2.930241], [-1.467937, 10.523406, 5.860482], [-1.467937, 10.523406, 8.790723], [-0.022983, 4.72872, 1.465121], [-0.022983, 4.72872, 4.395362], [-0.022983, 4.72872, 7.325603], [2.808737, 6.836788, 1.465121], [2.808737, 6.836788, 4.395362], [2.808737, 6.836788, 7.325603], [2.808737, 6.836788, 10.255844], [0.125662, 1.693054, 11.763113], [0.125662, 1.693054, 14.77765], [0.125662, 1.693054, 17.792188], [2.637163, 1.786752, 11.763113], [2.637163, 1.786752, 14.77765], [2.637163, 1.786752, 17.792188], [2.637163, 1.786752, 0.0], [0.083917, 5.881522, 11.763113], [0.083917, 5.881522, 14.77765], [0.083917, 5.881522, 17.792188], [2.803554, 6.093392, 11.763113], [2.803554, 6.093392, 14.77765], [2.803554, 6.093392, 17.792188], [2.803554, 6.093392, 0.0], [0.077117, 9.600448, 11.763113], [0.077117, 9.600448, 14.77765], [0.077117, 9.600448, 17.792188], [2.610143, 9.692152, 11.763113], [2.610143, 9.692152, 14.77765], [2.610143, 9.692152, 17.792188], [2.610143, 9.692152, 0.0], [4.182507, 0.013197, 10.255844], [4.182507, 0.013197, 13.270382], [4.182507, 0.013197, 16.28492], [4.182507, 0.013197, 19.299458], [1.406232, 3.64376, 13.270382], [1.406232, 3.64376, 16.28492], [1.406232, 3.64376, 19.299458], [4.261172, 3.792641, 10.255844], [4.261172, 3.792641, 13.270382], [4.261172, 3.792641, 16.28492], [4.261172, 3.792641, 19.299458], [-1.234253, 7.747123, 13.270382], [-1.234253, 7.747123, 16.28492], [-1.234253, 7.747123, 19.299458], [1.268619, 7.876951, 10.255844], [1.268619, 7.876951, 13.270382], [1.268619, 7.876951, 16.28492], [1.268619, 7.876951, 19.299458], [-1.456549, 11.398416, 13.270382], [-1.456549, 11.398416, 16.28492], [-1.456549, 11.398416, 19.299458], [2.882925, 3.959461, 11.763113], [2.882925, 3.959461, 14.77765], [2.882925, 3.959461, 17.792188], [-0.082391, 7.728595, 11.763113], [-0.082391, 7.728595, 14.77765], [-0.082391, 7.728595, 17.792188], [-0.082391, 7.728595, 0.0], [1.258454, 1.679568, 10.255844], [1.258454, 1.679568, 13.270382], [1.258454, 1.679568, 16.28492], [1.258454, 1.679568, 19.299458], [1.444587, 9.759262, 13.270382], [1.444587, 9.759262, 16.28492], [1.444587, 9.759262, 19.299458], [4.209166, 0.936034, 11.763113], [4.209166, 0.936034, 14.77765], [4.209166, 0.936034, 17.792188], [-1.486125, 10.491738, 11.763113], [-1.486125, 10.491738, 14.77765], [-1.486125, 10.491738, 17.792188], [-1.486125, 10.491738, 0.0], [0.026806, 4.856934, 10.255844], [0.026806, 4.856934, 13.270382], [0.026806, 4.856934, 16.28492], [0.026806, 4.856934, 19.299458], [2.838827, 7.024082, 13.270382], [2.838827, 7.024082, 16.28492], [2.838827, 7.024082, 19.299458]]}, "structure_after_relaxing_A": {"symbols": ["O", "O", "O", "O", "O", "O", "O", "O", "O", "O", "O", "O", "O", "O", "O", "O", "O", "O", "O", "O", "O", "O", "O", "O", "O", "O", "O", "O", "O", "O", "O", "O", "O", "O", "O", "O", "O", "O", "O", "O", "O", "O", "Al", "Al", "Al", "Al", "Al", "Al", "Al", "Al", "Al", "Al", "Al", "Al", "Al", "Al", "Al", "Al", "Al", "Al", "Al", "Al", "Al", "Ga", "Ga", "Ga", "Ga", "Ga", "Ga", "Ga", "O", "O", "O", "O", "O", "O", "O", "O", "O", "O", "O", "O", "O", "O", "O", "O", "O", "O", "O", "O", "O", "O", "O", "O", "O", "O", "O", "O", "O", "O", "O", "O", "O", "O", "O", "O", "O", "O", "O", "O", "O", "O", "In", "In", "In", "Al", "Al", "Al", "Al", "Al", "Al", "Al", "Al", "Al", "Al", "Al", "Al", "Al", "Al", "Al", "Al", "Al", "Al", "Ga", "Ga", "Ga", "Ga", "Al", "Al", "Al"], "cell": [[5.667, 0.0, 0.0], [-2.881247, 11.565508, 0.0], [0.0, 0.0, 20.806726]], "positions": [[0.161253, 1.757666, -0.023236], [0.16462, 1.816108, 2.914953], [0.162667, 1.8272, 5.860482], [0.16484, 1.763638, 8.792345], [2.709445, 1.965511, 2.918932], [2.708492, 1.967221, 5.860482], [2.705385, 1.940915, 8.781633], [0.051165, 5.8519, 0.007267], [0.023963, 5.820614, 2.930553], [0.027198, 5.819328, 5.860482], [0.048987, 5.862383, 8.766957], [2.748428, 5.757223, 2.908005], [2.758555, 5.74618, 5.860482], [2.763148, 5.765735, 8.843651], [0.070706, 9.586411, -0.035967], [0.073966, 9.593107, 2.922623], [0.077261, 9.598287, 5.860482], [0.077632, 9.602572, 8.791001], [2.619515, 9.740688, 2.924136], [2.623086, 9.738308, 5.860482], [2.616933, 9.720319, 8.802752], [4.191721, 0.055298, 1.447041], [4.198749, 0.071037, 4.395362], [4.197376, 0.06292, 7.323398], [1.534626, 3.720767, 1.455234], [1.543709, 3.716749, 4.395362], [1.540239, 3.716131, 7.316881], [1.491372, 3.676519, 10.136598], [4.03227, 3.878043, 1.480011], [4.049428, 3.843397, 4.395362], [4.04901, 3.855701, 7.293469], [-1.270422, 7.716907, 1.444358], [-1.263675, 7.722111, 4.395362], [-1.269577, 7.726367, 7.328713], [-1.236881, 7.753866, 10.278238], [1.240725, 7.850613, 1.449955], [1.242045, 7.848759, 4.395362], [1.244324, 7.852453, 7.324796], [-1.412562, 11.47115, 1.445715], [-1.412996, 11.494471, 4.395362], [-1.413963, 11.47778, 7.330852], [-1.434213, 11.442567, 10.283085], [2.866708, 3.89306, 0.033951], [2.874174, 3.892938, 2.939177], [2.879989, 3.889404, 5.860482], [2.874426, 3.875596, 8.730057], [-0.099613, 7.676969, 2.919554], [-0.094235, 7.676104, 5.860482], [-0.091345, 7.702712, 8.790719], [1.336688, 1.767075, 1.440649], [1.337631, 1.789571, 4.395362], [1.335761, 1.767438, 7.332956], [1.45047, 9.765622, 1.450796], [1.448122, 9.775937, 4.395362], [1.44913, 9.774501, 7.324797], [1.445504, 9.769566, 10.278602], [4.23852, 1.009522, -0.036966], [4.252581, 1.029441, 2.915637], [4.25369, 1.042102, 5.860482], [4.244149, 1.015311, 8.804061], [-1.469285, 10.520897, 2.924642], [-1.467937, 10.523406, 5.860482], [-1.476358, 10.507205, 8.79889], [-0.030815, 4.740707, 1.459807], [-0.022983, 4.72872, 4.395362], [-0.024384, 4.736782, 7.325486], [2.801903, 6.822487, 1.412872], [2.808737, 6.836788, 4.395362], [2.806358, 6.829904, 7.3417], [2.819139, 6.920333, 10.284323], [0.130827, 1.748855, 11.762696], [0.125662, 1.693054, 14.77765], [0.126007, 1.738748, 17.801131], [2.64976, 1.7969, 11.765669], [2.637163, 1.786752, 14.77765], [2.64518, 1.800226, 17.792073], [2.70265, 1.943827, -0.01244], [0.042911, 5.834395, 11.734341], [0.083917, 5.881522, 14.77765], [0.049481, 5.828102, 17.829928], [2.779622, 6.021672, 11.877639], [2.803554, 6.093392, 14.77765], [2.784785, 6.060019, 17.74908], [2.762722, 5.806146, -0.134833], [0.07795, 9.601768, 11.773387], [0.077117, 9.600448, 14.77765], [0.071022, 9.584262, 17.807814], [2.61196, 9.709766, 11.773968], [2.610143, 9.692152, 14.77765], [2.60711, 9.709855, 17.791164], [2.614755, 9.720125, -0.032181], [4.192083, 0.040574, 10.273624], [4.188175, 0.018602, 13.272257], [4.182507, 0.013197, 16.28492], [4.185213, 0.034211, 19.296202], [1.42759, 3.64262, 13.25027], [1.406232, 3.64376, 16.28492], [1.48336, 3.67502, 19.428285], [4.160636, 3.814381, 10.054823], [4.268801, 3.772583, 13.259974], [4.261172, 3.792641, 16.28492], [4.145135, 3.81728, 19.504264], [-1.233383, 7.750105, 13.274019], [-1.234253, 7.747123, 16.28492], [-1.272161, 7.698398, 19.295703], [1.231252, 7.872216, 10.274508], [1.263832, 7.876392, 13.268688], [1.268619, 7.876951, 16.28492], [1.274372, 7.842227, 19.298822], [-1.456323, 11.413447, 13.275793], [-1.456549, 11.398416, 16.28492], [-1.436423, 11.44041, 19.287891], [2.925644, 3.93982, 11.709487], [2.882925, 3.959461, 14.77765], [2.907646, 3.952813, 17.843425], [-0.086024, 7.706726, 11.773989], [-0.082391, 7.728595, 14.77765], [-0.094318, 7.696619, 17.805556], [-0.099764, 7.690092, -0.029789], [1.299971, 1.728811, 10.278977], [1.265738, 1.700166, 13.280851], [1.258454, 1.679568, 16.28492], [1.295223, 1.728959, 19.293708], [1.440436, 9.761475, 13.268419], [1.444587, 9.759262, 16.28492], [1.443205, 9.754476, 19.29364], [4.228346, 0.952605, 11.778596], [4.209166, 0.936034, 14.77765], [4.220795, 0.944036, 17.787155], [-1.47953, 10.501822, 11.773093], [-1.486125, 10.491738, 14.77765], [-1.48185, 10.495873, 17.796977], [-1.477466, 10.507227, -0.028619], [0.012635, 4.782285, 10.224677], [0.037781, 4.84348, 13.267946], [0.026806, 4.856934, 16.28492], [0.001194, 4.781356, 19.348014], [2.838209, 7.032899, 13.301493], [2.838827, 7.024082, 16.28492], [2.817222, 6.917163, 19.284757]]}}, "run_times": ["r²SCAN relaxation of a strained layer in the DFT code, 2 runs (20 atoms): 22 to 29 s each on 16 vCPUs (AMD EPYC).", "r²SCAN bands and permittivity of a strained layer in the DFT code, 2 runs (20 atoms): 67 to 74 s each on 16 vCPUs (AMD EPYC).", "r²SCAN, HSE06, dielectric-dependent hybrid and spin–orbit levels of a strained layer in the DFT code, 2 runs (20 atoms): 52 to 122 s each on 16 vCPUs (AMD EPYC).", "r²SCAN relaxation of the superlattice (140 atoms): 71 s on 16 vCPUs (AMD EPYC)."]}